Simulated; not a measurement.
{"formula": "Hf2SnP", "space_group": "R3m", "property": "electric field gradients and quadrupole couplings", "method": {"name": "r²SCAN", "program": "dft", "known_error": "In our tests on 74 crystals, 83 quadrupole couplings of various elements lay typically 10% from the measured ones, and within 25% four times in five, though small ones can be far off."}, "notes": ["The gradients are for atoms at rest. Vzz is the tensor's principal value of largest size. A coupling is the size of eQVzz/h, for the isotope's tabulated quadrupole moment Q (Stone, IAEA, INDC(NDS)-0833, 2021). A site's number counts its element's sites in the structure's order.", "Spin–orbit coupling is left out, which can move the gradients at and beside Hf and Sn. In our tests it moved some heavy elements' by next to nothing, and Bi's in Bi₂Se₃ by over half.", "The remaining notes are on the crystal's structure and ground state.", "r²SCAN puts grey tin, the reference for Sn, about 0.1 eV per atom too far below white tin, the metal (against the real difference in Mehl et al., arXiv:2010.07168). So a metal's formation energy can be about 0.1 eV too high for each Sn atom, as our fit to measured intermetallics also finds, with a wide scatter. That changes its energy above the hull only where elemental Sn is a competing phase."], "caution": "Some of these results are doubtful; see the notes after them.", "structure": {"cell": {"a": 3.573, "c": 22.163}, "sites": [["Hf", "3a", 0, 0, 0], ["Hf", "3a", 0, 0, 0.2008], ["Sn", "3a", 0, 0, 0.4324], ["P", "3a", 0, 0, 0.6009]], "relaxed_in": "r²SCAN", "starting_structure": "a calculated one from the Alexandria database"}, "values": {"sites": {"Hf1": {"Vzz_1e21_V_per_m2": 1.71, "asymmetry": 0.0, "Vzz_axis": "along c", "isotope": "177Hf", "quadrupole_coupling_size_MHz": 139, "highest_NQR_line_MHz": 29.9}, "Hf2": {"Vzz_1e21_V_per_m2": 2.93, "asymmetry": 0.0, "Vzz_axis": "along c", "isotope": "177Hf", "quadrupole_coupling_size_MHz": 238, "highest_NQR_line_MHz": 51.1}, "Sn": {"Vzz_1e21_V_per_m2": -22.8, "asymmetry": 0.0}, "P": {"Vzz_1e21_V_per_m2": 0.44, "asymmetry": 0.0}}}, "ground_state": {"method": "r²SCAN", "program": "dft", "energy_above_hull_meV_per_atom": 84, "magnetic_order": "none"}, "notes_on_the_results": {"notes": ["At Sn and P, a coarser mesh of k-points may change the gradient by up to a quarter, or by 0.04 × 10²¹ V/m² where it is small."]}, "run_times": {"this_property": ["r²SCAN single point with electric field gradients, 2 runs (4 atoms): 20 s (6,125 k-points) and 55 s (16,000 k-points) on 16 vCPUs (Intel Xeon)."]}}